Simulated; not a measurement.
{"formula": "NaGaCr2O8", "space_group": "C2/m", "property": "Bader charges", "method": {"name": "r²SCAN, with Bader's analysis of the density", "program": "our DFT code", "known_error": "In our tests on over 100 crystals, our DFT code's and VASP's mean charges of an element differed by 0.01 e in the median, and by about 0.3 e at most, in perchlorates, where our DFT code's match a calculation with all the electrons."}, "notes": ["Sites are numbered by element in the order of the structure's list, and are given only where an element's atoms differ by 0.05 e or more.", "A Bader charge is not an oxidation state: in a salt it's usually smaller, and in an alloy it also counts how the atoms share the space.", "Our own script averages the atoms' charges, and gives any maximum of the density on a bond between two like atoms of a non-metal or metalloid to those atoms.", "The remaining notes are on the crystal's structure and ground state.", "The gap in r²SCAN is typically 20 to 30% too narrow, by our tests."], "values": {"mean_charges_e": {"Na": 0.91, "Ga": 2.09, "Cr": 2.22, "O": -0.93}, "charges_of_unlike_sites_e": {"O1": -0.91, "O2": -0.77, "O3": -1.02}, "mean_basin_volumes_Å3": {"Na": 8.7, "Ga": 6.8, "Cr": 7.2, "O": 15.8}}, "structure": {"cell": {"a": 8.435, "b": 5.461, "c": 6.819, "beta": 90.57}, "sites": [["Na", "2a", 0, 0, 0], ["Ga", "2c", 0, 0, 0.5], ["Cr", "4i", 0.3624, 0, 0.7254], ["O", "4i", 0.2295, 0, 0.5501], ["O", "4i", 0.281, 0, 0.934], ["O", "8j", 0.026, 0.2474, 0.294]], "relaxed_in": "r²SCAN", "starting_structure": "a calculated one from the Materials Cloud three-dimensional crystals database, as copied in the data set Massive Atomic Diversity"}, "ground_state": {"method": "r²SCAN", "program": "our DFT code", "energy_above_hull_meV_per_atom": 0, "magnetic_order": "none"}, "run_times": {"this_property": ["Our DFT code, r²SCAN single point with Bader charges (12 atoms, 240 k-points): 23 s on 4 vCPUs (AMD EPYC)."]}}